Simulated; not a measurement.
{"film": "amorphous Ga–Zn oxide (Ga:Zn = 1:2)", "defect": "an oxygen vacancy", "method": "Plane-wave PAW DFT in VASP 6.6.1, with the potentials In_d, Ga_d_GW, Zn, O and H, at 450 eV, in a periodic amorphous cell of about 72 metal atoms, made self-consistent at the one k-point (¼, ¼, ¼). Each run begins with a rough one in PBEsol, which in a charged cell gives a BRMIX warning, as it starts from neutral atoms. Every run is a single point at a structure that r²SCAN relaxed in our DFT code, in a cell that a learned potential had quenched. A defect's structure is a minimum from a search about one site. It needn't be the lowest there, nor its charge the stable one. The cell has one defect for about 100 O, and a uniform background cancels any charge. Its O are matched to the perfect film's by the least movement, which also names any vacant site, and a distance from the defect is from the nearest of that site and its H. r²SCAN and LAK are meta-GGAs, and HSE06 is a screened hybrid. A quadrupole coupling, as NMR sees it, is C_Q = eQV_zz/h, where V_zz is the largest principal value in size of the electric field gradient at the nucleus, with the atoms at rest and no spin. η is that tensor's asymmetry, from 0 to 1, and near 1 the sign of C_Q means little. Q is 2.85783 for ²H, −25.58 for ¹⁷O, 772 for ¹¹⁵In, 107 for ⁷¹Ga and 122 for ⁶⁷Zn, in mb (Pyykkö, Mol. Phys. 116, 1328, 2018), the last good to 8%. The cores are frozen, so their polarisation is left out. The atoms described are any H, any hydroxyl's O, the nearest metal to any H on metal and, where electrons are trapped, the nearby metal or pair of metals whose spheres gain most s electrons in r²SCAN. Beside an H, those must also match the metals that hold the electrons in our DFT code. If that leaves no O or no metal, the most changed one is added, which is that within 4 Å whose 1s level the defect moves most, up or down. In, Ga and Zn count as bonded to O within 2.65, 2.35 and 2.5 Å, and to H within 2.45, 2.2 and 2.25, and H to O within 1.3.", "film's_making": "The film is modelled by 7 cubic, periodic and stoichiometric cells of 156 atoms, with no surface and no hydrogen of their own. A learned potential cooled each from a melt, at 30 K/ps from 1,900 to 700 K, at no pressure. Most compositions were cooled more slowly, but those like this one then tend to crystallise. 1 more of this film's cells was dropped for beginning to crystallise. r²SCAN relaxed the cells to zero pressure, though a cube keeps a shear stress of about 1 GPa, and aged them: it put a vacancy (neutral, and +2) or a proton at each O, or a hydride beside each metal atom, relaxed, undid that and relaxed again, and kept any form that was over 0.04 eV lower with no O–O or metal–metal bond. A wider search can still find lower ones. A sputtered or ALD film isn't made so, and its structure may differ.", "known_errors": "Against PySCF's r²SCAN with all electrons in 11 small molecules, the gradients at In, Ga and Zn were on average 10 to 12% too small with the usual potentials, and 2 to 4% with semicore ones, which free the next s and p shells. With either they were about 4% too small at O, and 3% too large at H. In four cells of amorphous InGaZnO₄, semicore potentials raised In's by 10%, Ga's by 9% and Zn's by 4%. No value here is corrected for that. In five defects' cells with the usual potentials, a cutoff of 600 eV or four k-points moved an element's in r²SCAN by under 1% on average. No larger cell was tried, and no second code has repeated a film.", "lab_check": "Against seven measured couplings of Zn, Ga and O in crystalline oxides and hydroxides, r²SCAN's median miss was 20%, which misses our bar of 15%, LAK's 20% and HSE06's 18%. r²SCAN's were 20 to 26% too small at three Ga, 43% at the one Zn, and up to 17% too large at three O. With semicore potentials, which we tried afterwards, its median miss was 18%. We found none at In or H, or in a film.", "series": "Quadrupole couplings: oxygen vacancies in amorphous Ga–Zn oxide (Ga:Zn = 1:2)", "cell": {"name": "cell 1, site 117", "atoms_with_no_defect": "Ga24 Zn48 O84", "side_Å": 12.56, "film's_density_g/cm³": 5.14}, "charge": "+2", "metals_about_the_vacant_site_in_the_perfect_film": "Ga2Zn2", "atoms_within_4_Å_of_the_defect_or_described_below,_by_their_numbers_in_this_cell,_xyz_in_Å": "the vacant site: 0.00 0.00 0.00; O 122: 0.71 0.22 -1.70; Zn 59: 0.84 1.80 -0.75; O 131: 1.66 -1.77 0.42; Ga 15: 1.95 -0.98 -1.24; O 103: -0.99 -2.19 -0.92; Ga 12: -0.04 -2.53 0.58; Ga 3: -0.88 -0.12 2.49; Zn 30: -2.19 -0.79 -1.42; O 93: -2.09 0.91 1.58; O 128: -0.99 2.54 -0.79; O 114: -0.93 -1.86 1.99; O 146: 0.76 0.58 2.86; Zn 32: -1.48 2.62 1.11; Zn 33: -0.13 0.06 -3.46; O 133: -1.95 0.47 -2.90; O 86: 2.06 2.96 -0.05; O 116: 3.63 -0.19 -1.10; Zn 67: -2.57 2.30 -1.91", "nuclei": [{"nucleus": "¹⁷O of atom 86", "is": "the most changed O within 4 Å", "neighbours_(and_how_many_O_each_metal_has)": "Zn at 1.82 Å (3 O), Zn at 1.93 Å (4 O), Zn at 1.95 Å (5 O)", "from_the_defect_Å": 3.61, "in_the_perfect_film": "Zn at 1.93 Å (4 O), Zn at 2.01 Å (4 O), Zn at 2.03 Å (4 O), Zn at 2.27 Å (4 O)", "moved_from_there_Å": 0.4, "in_the_perfect_film_in_r²SCAN": {"C_Q_MHz": 5.02, "η": 0.28}, "C_Q_MHz": {"r²SCAN": 4.13, "LAK": -3.82, "HSE06": 4.3}, "η": {"r²SCAN": 0.97, "LAK": 0.95, "HSE06": 0.95}}, {"nucleus": "⁶⁷Zn of atom 59", "is": "the most changed metal within 4 Å", "neighbours": "O at 1.82, 1.84 and 1.97 Å; nearest metal Zn at 2.75 Å", "from_the_defect_Å": 2.13, "in_the_perfect_film": "O at 1.93, 1.93, 1.95 and 2.01 Å; nearest metal Zn at 2.75 Å", "moved_from_there_Å": 0.32, "in_the_perfect_film_in_r²SCAN": {"C_Q_MHz": 24.8, "η": 0.28}, "C_Q_MHz": {"r²SCAN": 52.3, "LAK": 53.2, "HSE06": 53.6}, "η": {"r²SCAN": 0.58, "LAK": 0.56, "HSE06": 0.63}}], "other_atoms_within_4_Å": {"columns": "the atom (and its neighbours), its distance from the defect in Å, C_Q in MHz in the perfect film in r²SCAN, the same here in r²SCAN, LAK and HSE06, and η here in r²SCAN", "rows": ["O 122 (GaZn2, was GaZn3) 1.85 2.95 4.95 4.56 5.15 0.13", "O 131 (Ga2Zn, was Ga2Zn2) 2.46 4.31 4.89 4.56 5.07 0.18", "Ga 15 (4 O, was 5 O) 2.51 -23.6 -13.4 -13.4 -14.2 0.26", "O 103 (GaZn2) 2.57 4.29 5.13 4.72 5.32 0.73", "Ga 12 (4 O) 2.60 11.4 12.2 12.1 12.6 0.44", "Ga 3 (4 O) 2.65 6.2 23.4 23.6 24.4 0.21", "Zn 30 (4 O) 2.72 23.4 40.1 41.0 40.6 0.19", "O 93 (GaZn2) 2.77 4.77 3.22 2.94 3.38 0.75", "O 128 (Zn4) 2.84 3.07 2.57 2.47 2.66 0.73", "O 114 (Ga2Zn) 2.88 4.85 4.56 4.15 4.78 0.22", "O 146 (Ga3) 3.01 5.33 -5.29 -4.93 -5.53 0.84", "Zn 32 (4 O) 3.20 17.6 15.8 15.9 16.0 0.80", "Zn 33 (4 O) 3.46 36.8 32.6 33.0 33.6 0.82", "O 133 (Zn4) 3.53 3.28 2.15 1.98 2.23 0.64", "O 116 (GaZn3) 3.79 1.74 -2.00 -1.80 -2.14 0.52", "Zn 67 (5 O, was 4 O) 3.94 31.2 26.5 27.2 26.8 0.65"]}, "run_times": ["r²SCAN ground state, with core levels and field gradients, in VASP, 2 runs (155 to 156 atoms): 338 to 458 s each on 16 vCPUs (AMD EPYC, Intel Xeon).", "LAK ground state, with core levels and field gradients, in VASP (155 atoms): 584 s on 16 vCPUs (Intel Xeon).", "HSE06 ground state, with core levels and field gradients, in VASP (155 atoms): 2,313 s on 16 vCPUs (AMD EPYC)."]}